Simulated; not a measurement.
{"formula": "NiPdPt", "space_group": "Cmcm", "property": "orbital make-up of the electronic states", "method": {"name": "r²SCAN, with Löwdin's projections of the states", "program": "our DFT code", "known_error": "In our tests on 61 crystals, our DFT code and VASP agreed within 0.05 eV on a centre and 1 point on a share nine times in ten, but another choice of orbitals often changes a share by 10 to 60% of itself, and typically moves a centre by 0.1 eV, or by 0.3 for an early metal's d and 0.7 for a metal's p."}, "notes": ["Our DFT code projects the states on free atoms' orbitals, made orthogonal by Löwdin's method, and our own script averages over energy, so counts and shares are approximate.", "A shell's centre is the mean energy of the middle 80% of its filled states, over all its element's atoms, and its marks are the means around their 10% and 90% points. Its count includes its share of the bonds, so a formally empty shell has one too.", "Energies are from the Fermi level, and states are counted down to −12 eV. A shell may have gaps between its marks, so its centre is a mean and needn't be a level. Weight in a distant band can pull a mark far out, and the centre too.", "Densities of states are of both spins, and are converged to about 5%, except beside narrow peaks and in dips. Those at the Fermi level are averaged over about 0.1 eV, so beside a steep edge they take in its tail.", "The rest of the states lies in shells that aren't named, such as most elements' outer s, or in no orbital, as between the atoms. Most metals' empty p shells aren't projected on, so their neighbours' counts and shares take in part of that weight.", "These states are calculated without spin–orbit coupling, which would split Pt 5d.", "The remaining notes are on the crystal's structure and ground state.", "r²SCAN can give a metal moments that are too large, or that the real one lacks, and can choose the wrong order."], "structure": {"cell": {"a": 2.706, "b": 15.435, "c": 3.99}, "sites": [["Ni", "4c", 0, 0.0455, 0.25], ["Pd", "4c", 0, 0.2058, 0.25], ["Pt", "4c", 0, 0.3924, 0.25]], "relaxed_in": "r²SCAN", "starting_structure": "a calculated one from the Alexandria database"}, "values": {"filled_shells": {"Ni 3d": {"electrons_per_atom": 8.7, "centre_eV": -2.39, "lower_mark_eV": -4.6, "upper_mark_eV": -0.6}, "Pd 4d": {"electrons_per_atom": 9.3, "centre_eV": -2.7, "lower_mark_eV": -5.0, "upper_mark_eV": -0.7}, "Pt 5d": {"electrons_per_atom": 9.0, "centre_eV": -3.32, "lower_mark_eV": -5.5, "upper_mark_eV": -0.8}}, "states_at_the_fermi_level_per_eV_per_atom": 0.79, "mean_states_per_eV_per_atom_in_ranges_from_the_fermi_level": {"−1.5 to 0 eV": 1.57, "−0.3 to 0 eV": 0.99, "0 to 0.3 eV": 0.64, "0 to 1.5 eV": 0.59}, "shares_at_the_fermi_level_percent": {"Ni 3d": 39, "Pt 5d": 26, "Pd 4d": 25, "the rest": 10}, "states_at_the_fermi_level_per_eV_per_atom_of_its_element": {"Ni 3d": 0.93, "Pd 4d": 0.6, "Pt 5d": 0.61}}, "ground_state": {"method": "r²SCAN", "program": "our DFT code", "energy_above_hull_meV_per_atom": 46, "magnetic_order": "ferromagnetic"}, "notes_on_the_results": {"notes": ["Within 1.5 eV of the Fermi level the density of states, per eV and atom and averaged over about 0.1 eV, is highest (1.96) at −0.80 eV. Within 1.5 eV of the Fermi level it is lowest (0.28) at the upper end of that range."]}, "run_times": {"this_property": ["Our DFT code, r²SCAN single point with density of states (6 atoms, 1,521 k-points, 10,625-point k-mesh for the density of states, spin-polarised): 98 s on 16 vCPUs (AMD EPYC)."]}}